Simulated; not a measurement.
{"material": "amorphous B₀.₉Ti₀.₁O₁.₅₅ on monolayer MoS₂", "family": "amorphous insulators on monolayer channels", "design": {"channel": "MoS2", "host": "B", "guest": "Ti", "share": 0.1, "nitrogen": 0}, "what": "one cell of amorphous B₀.₉Ti₀.₁O₁.₅₅", "formula": "Ti5B46O79", "method": "Quenched from the melt with the learned potential PET-MAD, which also gave the vibrations, and relaxed with its cell in r²SCAN (our DFT code). The gap with vibrations is from one snapshot, so its difference from the gap at rest is noisy. A gap is at Γ. It passes over one filled level for every 20 anions, and up to as many empty ones that are spread over fewer than ten atoms. The optical permittivity is from r²SCAN in VASP.", "check_against_measurements": {"summary": "This method failed its check, against 20 barriers for holes by photoemission on MoS₂ and WS₂ of one or more layers. A change of insulator was 1.31 eV off (root mean square), where 0.5 was allowed and predicting no change gives 1.28. The values were 1.0 eV off, and the worst, one each of TiO₂ and ZnO, 2.5 eV. Three changes of channel on silica were 0.95 eV off, against 0.57. Six conduction edges by internal photoemission were from 0.4 eV too low to 1.4 eV too high. These figures are from before hydrogen was tethered to the anions in the melt. The channel's gap, which the barrier for electrons subtracts, is unchecked, as are the density, the permittivity and the bonds.", "properties": {}}, "caveats": ["By our own rule, a cell is partly crystallised if its cations' strongest Bragg peak is over half a perfect crystal's. Glassy ones have 0.15 to 0.4 of it, and some lie between.", "The hybrid's gaps of these glasses can miss those of real films by about 2 eV either way. Silica's is 9.9 eV against a measured 8.9 (Afanas'ev and Stesmans, 2000)."], "quench_ps": 13.8, "partly_crystallised": false, "density_g_cm3": 1.825, "optical_permittivity_zz": 2.229, "gap_ev": {"r2scan": 4.498, "hse06": 5.886, "dielectric_dependent_pbe0": 8.854, "dielectric_dependent_pbe0_with_vibrations": 8.349}, "cations": {"B": {"anions_around": 3.0, "median_bond_angstrom": 1.367}, "Ti": {"anions_around": 4.6, "median_bond_angstrom": 1.818}}, "largest_force_left_ev_angstrom": 0.052, "structure_from_learned_potential": {"lattice_angstrom": [[12.198, 0.0, 0.0], [0.0, 12.198, 0.0], [0.0, 0.0, 12.198]], "sites_fractional": [["B", 0.0968, 0.4602, 0.0717], ["Ti", 0.5133, 0.0024, 0.97], ["B", 0.3931, 0.4441, 0.2512], ["O", 0.3327, 0.3509, 0.2669], ["O", 0.2645, 0.2835, 0.6724], ["B", 0.5905, 0.8952, 0.5898], ["B", 0.8687, 0.9566, 0.5236], ["O", 0.9101, 0.3181, 0.4813], ["B", 0.2041, 0.7697, 0.3426], ["O", 0.2113, 0.1527, 0.1938], ["O", 0.0195, 0.5516, 0.5426], ["B", 0.4229, 0.0326, 0.3808], ["O", 0.6357, 0.153, 0.3003], ["O", 0.4082, 0.4847, 0.1473], ["B", 0.5813, 0.3921, 0.7526], ["O", 0.9081, 0.5885, 0.9303], ["B", 0.645, 0.7741, 0.4281], ["O", 0.5818, 0.5018, 0.7425], ["O", 0.6187, 0.0022, 0.6097], ["O", 0.0964, 0.3546, 0.286], ["O", 0.8399, 0.4281, 0.0205], ["O", 0.6085, 0.8971, 0.9204], ["Ti", 0.401, 0.2644, 0.8905], ["B", 0.328, 0.7143, 0.8363], ["B", 0.0145, 0.7865, 0.3071], ["O", 0.1934, 0.9968, 0.8541], ["O", 0.8685, 0.8853, 0.6098], ["B", 0.5515, 0.1952, 0.3609], ["O", 0.3898, 0.9237, 0.9614], ["Ti", 0.2087, 0.2995, 0.2052], ["O", 0.725, 0.3547, 0.4411], ["O", 0.8757, 0.6717, 0.4908], ["B", 0.616, 0.3785, 0.4372], ["O", 0.7689, 0.9245, 0.0285], ["O", 0.0335, 0.5245, 0.354], ["O", 0.5616, 0.8446, 0.2091], ["B", 0.4639, 0.7687, 0.6934], ["O", 0.1713, 0.3754, 0.0816], ["O", 0.2249, 0.1173, 0.0082], ["O", 0.281, 0.8312, 0.3943], ["O", 0.8318, 0.4899, 0.5302], ["O", 0.4371, 0.5001, 0.3356], ["B", 0.0662, 0.7437, 0.7859], ["B", 0.7044, 0.0651, 0.5772], ["O", 0.4991, 0.8612, 0.6427], ["O", 0.6869, 0.1622, 0.7981], ["B", 0.387, 0.4433, 0.0461], ["B", 0.8224, 0.3881, 0.4857], ["B", 0.3428, 0.8307, 0.0034], ["O", 0.0368, 0.9483, 0.6738], ["B", 0.5672, 0.6112, 0.749], ["B", 0.6871, 0.6604, 0.9119], ["B", 0.3299, 0.7507, 0.1975], ["O", 0.5306, 0.0131, 0.1176], ["O", 0.6535, 0.8322, 0.5226], ["O", 0.8705, 0.2197, 0.3167], ["O", 0.3977, 0.3335, 0.0223], ["O", 0.7409, 0.303, 0.1306], ["O", 0.9889, 0.1439, 0.4487], ["O", 0.7287, 0.7486, 0.9662], ["B", 0.2922, 0.9048, 0.4799], ["O", 0.9497, 0.9532, 0.444], ["O", 0.379, 0.4885, 0.5239], ["B", 0.0673, 0.963, 0.2167], ["B", 0.7556, 0.0328, 0.0486], ["O", 0.2198, 0.0923, 0.6657], ["O", 0.2316, 0.7224, 0.2444], ["O", 0.7195, 0.5568, 0.9418], ["B", 0.2245, 0.0884, 0.9002], ["B", 0.9597, 0.8673, 0.6737], ["O", 0.4695, 0.1386, 0.9151], ["B", 0.2475, 0.1812, 0.7177], ["B", 0.8243, 0.5243, 0.9655], ["O", 0.4665, 0.1342, 0.3977], ["O", 0.0726, 0.6542, 0.8542], ["O", 0.7057, 0.1733, 0.607], ["O", 0.3112, 0.6067, 0.804], ["O", 0.4233, 0.7106, 0.2429], ["B", 0.9095, 0.5703, 0.5214], ["O", 0.6909, 0.0966, 0.9771], ["B", 0.9231, 0.2275, 0.4161], ["O", 0.2922, 0.4108, 0.8186], ["B", 0.513, 0.9458, 0.205], ["B", 0.5117, 0.7679, 0.2776], ["O", 0.3823, 0.7843, 0.7675], ["B", 0.7082, 0.1832, 0.9055], ["Ti", 0.7596, 0.1906, 0.2266], ["O", 0.0975, 0.7592, 0.3782], ["O", 0.0831, 0.5054, 0.9713], ["B", 0.2618, 0.3889, 0.7098], ["O", 0.2659, 0.1798, 0.8349], ["O", 0.3607, 0.5181, 0.967], ["B", 0.0847, 0.5334, 0.4544], ["B", 0.268, 0.4949, 0.5391], ["O", 0.444, 0.9723, 0.2894], ["B", 0.1842, 0.0857, 0.1081], ["O", 0.2445, 0.8891, 0.5773], ["B", 0.7003, 0.8568, 0.9689], ["O", 0.2299, 0.4693, 0.6414], ["O", 0.7867, 0.0312, 0.5093], ["O", 0.1194, 0.9964, 0.1221], ["O", 0.6605, 0.3329, 0.6998], ["B", 0.4572, 0.4857, 0.4443], ["O", 0.1596, 0.7989, 0.7664], ["O", 0.5656, 0.4704, 0.4764], ["B", 0.0589, 0.4592, 0.2675], ["O", 0.7357, 0.7418, 0.3734], ["O", 0.803, 0.0786, 0.1377], ["O", 0.3086, 0.7439, 0.9425], ["O", 0.9126, 0.7437, 0.3123], ["O", 0.7469, 0.2836, 0.9351], ["B", 0.9956, 0.044, 0.3962], ["O", 0.3326, 0.8255, 0.1145], ["O", 0.1973, 0.5257, 0.4582], ["O", 0.5451, 0.7517, 0.3825], ["B", 0.7739, 0.3383, 0.0306], ["O", 0.0354, 0.8575, 0.2221], ["O", 0.0505, 0.0378, 0.2994], ["B", 0.0195, 0.5837, 0.9203], ["O", 0.5079, 0.6665, 0.6722], ["Ti", 0.181, 0.9408, 0.7052], ["O", 0.0447, 0.5002, 0.1634], ["O", 0.5474, 0.3033, 0.3898], ["B", 0.8426, 0.7182, 0.3948], ["O", 0.5013, 0.3378, 0.8101], ["O", 0.6115, 0.6746, 0.831], ["B", 0.6827, 0.2233, 0.7037], ["B", 0.318, 0.5142, 0.864], ["O", 0.3569, 0.9957, 0.4623], ["O", 0.9678, 0.7744, 0.7368]]}, "structure_after_r2scan": {"lattice_angstrom": [[12.579, -0.093, 0.104], [-0.093, 12.193, 0.053], [0.104, 0.053, 11.867]], "sites_fractional": [["B", 0.0982, 0.4534, 0.063], ["Ti", 0.5188, 0.9915, 0.9698], ["B", 0.4049, 0.4499, 0.245], ["O", 0.3329, 0.3679, 0.2695], ["O", 0.2654, 0.274, 0.6575], ["B", 0.6021, 0.8754, 0.5814], ["B", 0.8766, 0.961, 0.5218], ["O", 0.9034, 0.3377, 0.4848], ["B", 0.1737, 0.7984, 0.3171], ["O", 0.2257, 0.1621, 0.1896], ["O", 0.0253, 0.5468, 0.545], ["B", 0.4177, 0.0425, 0.3943], ["O", 0.6289, 0.169, 0.3193], ["O", 0.4199, 0.4868, 0.1362], ["B", 0.584, 0.3826, 0.7545], ["O", 0.9126, 0.5815, 0.9278], ["B", 0.6508, 0.7377, 0.431], ["O", 0.5988, 0.4917, 0.7615], ["O", 0.6289, 0.9811, 0.6104], ["O", 0.1021, 0.3582, 0.2865], ["O", 0.8402, 0.4201, 0.0178], ["O", 0.6178, 0.8937, 0.9191], ["Ti", 0.4056, 0.2516, 0.8913], ["B", 0.3235, 0.7042, 0.8264], ["B", 0.9841, 0.8212, 0.298], ["O", 0.2041, 0.9858, 0.8522], ["O", 0.876, 0.8825, 0.6044], ["B", 0.5534, 0.1984, 0.3972], ["O", 0.3998, 0.9099, 0.9524], ["Ti", 0.2159, 0.3082, 0.2068], ["O", 0.7218, 0.3715, 0.4587], ["O", 0.908, 0.6784, 0.4809], ["B", 0.6149, 0.388, 0.4629], ["O", 0.7646, 0.9263, 0.0403], ["O", 0.0389, 0.5288, 0.3497], ["O", 0.5413, 0.8592, 0.2664], ["B", 0.4683, 0.7493, 0.6891], ["O", 0.1776, 0.3776, 0.0778], ["O", 0.2489, 0.1111, 0.0028], ["O", 0.2326, 0.8816, 0.3628], ["O", 0.8346, 0.5082, 0.5389], ["O", 0.4635, 0.4975, 0.3255], ["B", 0.0671, 0.7304, 0.7731], ["B", 0.7067, 0.0521, 0.5748], ["O", 0.5109, 0.8352, 0.6295], ["O", 0.6811, 0.1539, 0.798], ["B", 0.394, 0.4398, 0.0364], ["B", 0.8187, 0.4064, 0.4949], ["B", 0.3544, 0.8161, 0.9973], ["O", 0.0324, 0.946, 0.686], ["B", 0.5776, 0.6002, 0.762], ["B", 0.697, 0.6602, 0.9193], ["B", 0.3269, 0.7575, 0.2091], ["O", 0.5334, 0.9909, 0.1195], ["O", 0.6644, 0.821, 0.5065], ["O", 0.8612, 0.2348, 0.3211], ["O", 0.3954, 0.328, 0.0219], ["O", 0.7296, 0.3039, 0.1318], ["O", 0.981, 0.1663, 0.454], ["O", 0.7372, 0.7507, 0.971], ["B", 0.2661, 0.9185, 0.4659], ["O", 0.9613, 0.9733, 0.447], ["O", 0.3788, 0.5101, 0.5087], ["B", 0.0558, 0.9951, 0.2122], ["B", 0.7474, 0.0338, 0.0608], ["O", 0.2142, 0.0849, 0.6549], ["O", 0.22, 0.742, 0.2306], ["O", 0.7286, 0.5581, 0.953], ["B", 0.2416, 0.0771, 0.8933], ["B", 0.9623, 0.8611, 0.6705], ["O", 0.477, 0.1317, 0.9211], ["B", 0.2527, 0.1715, 0.7045], ["B", 0.829, 0.5202, 0.9678], ["O", 0.4775, 0.1263, 0.4367], ["O", 0.0718, 0.6354, 0.8352], ["O", 0.6979, 0.161, 0.601], ["O", 0.2997, 0.5978, 0.7946], ["O", 0.396, 0.7301, 0.2921], ["B", 0.9214, 0.5762, 0.524], ["O", 0.6869, 0.0944, 0.9839], ["B", 0.9151, 0.2467, 0.42], ["O", 0.2958, 0.4, 0.8076], ["B", 0.4992, 0.9535, 0.2231], ["B", 0.496, 0.767, 0.3153], ["O", 0.38, 0.7708, 0.7522], ["B", 0.7032, 0.1786, 0.9069], ["Ti", 0.749, 0.1994, 0.2384], ["O", 0.0703, 0.7759, 0.3475], ["O", 0.0783, 0.4875, 0.9569], ["B", 0.2659, 0.3786, 0.6968], ["O", 0.2844, 0.165, 0.8211], ["O", 0.3706, 0.5107, 0.9512], ["B", 0.0892, 0.5367, 0.452], ["B", 0.2713, 0.5026, 0.5269], ["O", 0.4286, 0.0135, 0.2831], ["B", 0.1969, 0.0942, 0.1046], ["O", 0.2231, 0.8821, 0.5637], ["B", 0.7052, 0.8573, 0.9734], ["O", 0.2358, 0.4594, 0.6271], ["O", 0.7917, 0.0271, 0.507], ["O", 0.1191, 0.0162, 0.1183], ["O", 0.6553, 0.3224, 0.6936], ["B", 0.4656, 0.4979, 0.4407], ["O", 0.1573, 0.7904, 0.761], ["O", 0.5651, 0.4835, 0.4876], ["B", 0.0626, 0.4605, 0.2638], ["O", 0.7374, 0.6849, 0.3926], ["O", 0.7873, 0.0821, 0.1532], ["O", 0.3078, 0.7355, 0.9359], ["O", 0.8817, 0.7867, 0.3193], ["O", 0.7428, 0.2797, 0.9321], ["B", 0.9955, 0.0698, 0.3977], ["O", 0.3647, 0.8022, 0.1112], ["O", 0.1986, 0.5377, 0.4509], ["O", 0.5518, 0.71, 0.3926], ["B", 0.7692, 0.3349, 0.0291], ["O", 0.0003, 0.8995, 0.2156], ["O", 0.0479, 0.0717, 0.296], ["B", 0.0188, 0.5687, 0.9079], ["O", 0.5112, 0.6457, 0.6864], ["Ti", 0.1744, 0.9347, 0.7013], ["O", 0.0456, 0.4953, 0.155], ["O", 0.5478, 0.3015, 0.4396], ["B", 0.8424, 0.7161, 0.3997], ["O", 0.4991, 0.3292, 0.8059], ["O", 0.623, 0.6708, 0.8374], ["B", 0.6763, 0.2128, 0.6991], ["B", 0.3191, 0.5044, 0.8515], ["O", 0.3479, 0.9944, 0.4678], ["O", 0.9727, 0.761, 0.7221]]}, "run_times": ["r²SCAN and HSE06 on the channel in our DFT code, 2 runs (3 to 12 atoms): 8 to 30 s each on 16 vCPUs (AMD EPYC, Intel Xeon).", "melt, quench and vibrations of the glass with PET-MAD, 6 runs (130 atoms): 2,050 to 2,421 s each on 4 vCPUs (Intel Xeon).", "r²SCAN relaxation of the glass in our DFT code, 6 runs (130 atoms): 234 to 874 s each on 16 vCPUs (AMD EPYC).", "levels of the glass in our DFT code, once with HSE06 and twice with dielectric-dependent PBE0, 6 runs (130 atoms): 256 to 439 s each on 16 vCPUs (AMD EPYC).", "melt and quench of the film with PET-MAD, 16 runs (152 atoms): 2,511 to 3,055 s each on 4 vCPUs (AMD EPYC).", "relaxation of the sheet on the film with PET-MAD and D3, 16 runs (188 atoms): 616 to 870 s each on 4 vCPUs (AMD EPYC).", "r²SCAN+rVV10 relaxation of the stack in our DFT code, 16 runs (188 atoms): 75 to 127 s each on 16 vCPUs (AMD EPYC, Intel Xeon)."]}